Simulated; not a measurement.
{"formula": "CuZnGe2O6", "space_group": "C2/c", "property": "magnetic ground state among collinear orders", "method": {"name": "r²SCAN+U (U = 3 eV on Cu)", "program": "dft", "known_error": "It can choose the wrong order, or give one to a crystal that really has none, and on three antiferromagnets of divalent Cu in our tests, r²SCAN with a U made the strongest coupling 1.3 to 1.9 times the measured one. Its competing phases and elements may have used any of our builds. Put on one zero, their energies agreed within 0.13 meV per atom in nine of ten, but about one magnetic run in fifty ended in another state."}, "notes": ["The moments are spins alone, and a site's is that within a sphere whose radius is about 0.4 of its atom's shortest bond.", "A label such as O2 counts that element's sites, in the structure's order.", "In our tests on ten oxides and oxychlorides of divalent Cu, the gap in r²SCAN with a U missed measured ones by 0.4 eV on average, and was from 1.0 too narrow to 0.4 too wide."], "caution": "Some of these results are doubtful; see the notes after them.", "values": {"magnetic_order": "antiferromagnetic", "kind_of_order_is_decided_in_this_method": true, "net_moment_μB_per_formula_unit": 0.0, "site_moments_μB": {"Cu": [0.74, -0.74], "O2": [0.05, -0.05]}, "list_of_orders": [{"order": "spins opposed in 1/4 of the Cu–Cu pairs at 4.96 Å and all at 5.16 Å", "energy_meV_per_magnetic_atom": -0.9}, {"order": "the ground state's order (spins opposed in all of the Cu–Cu pairs at 4.96 Å and none at 5.16 Å)", "energy_meV_per_magnetic_atom": -0.9}, {"order": "spins opposed in half of the Cu–Cu pairs at 4.96 Å and none at 5.16 Å", "energy_meV_per_magnetic_atom": -0.9}, {"order": "spins opposed in 3/4 of the Cu–Cu pairs at 4.96 Å and none at 5.16 Å", "energy_meV_per_magnetic_atom": -0.6}, {"order": "parallel spins", "energy_meV_per_magnetic_atom": 0}]}, "structure": {"cell": {"a": 9.786, "b": 9.078, "c": 5.162, "beta": 103.98}, "sites": [["Cu", "4e", 0, 0.2671, 0.25], ["Zn", "4e", 0, 0.907, 0.25], ["Ge", "8f", 0.1991, 0.4072, 0.7728], ["O", "8f", 0.1173, 0.0896, 0.1344], ["O", "8f", 0.1157, 0.2548, 0.6058], ["O", "8f", 0.14, 0.4338, 1.0715]], "relaxed_in": "r²SCAN+U (U = 3 eV on Cu)", "starting_structure": "a calculated one from the Alexandria database"}, "ground_state": {"method": "r²SCAN+U", "program": "dft", "energy_above_hull_meV_per_atom": 39}, "notes_on_the_results": {"notes": ["By their coarse meshes of k-points, the list's energies can be several meV off.", "The lowest orders that were compared lie within 1 meV per magnetic atom of each other, so in this method the crystal would order only below about 10 K, if at all, unless other pairs of spins couple more strongly.", "The crystal's relaxation moved far from the starting structure.", "Spins are opposed in all of the Cu–Cu pairs at 4.96 Å and in none at 5.16 Å. The spins form alternating (110) layers, 3.1 to 3.5 Å apart.", "This is the lowest state found from 16 collinear starts. The list's distances and energies, per Cu, are from rougher runs with fewer k-points, on the structure relaxed from parallel spins. With the full k-points, and relaxed only where that promised a gain, this state lies 0.9 meV per Cu below parallel spins. Relaxing this order promised next to no gain, so its structure is the one to which the parallel start relaxed. The order that is lowest in the list has no final run to set against this one, so the pattern of the opposed spins is in doubt. The list leaves out further states, from −0.4 up.", "The electrons with a U may settle in several states, and this is the lowest that a search found in this cell."]}}